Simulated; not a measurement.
{"formula": "La2Pd3CuSn4", "space_group": "P-4m2", "property": "orbital make-up of the electronic states", "method": {"name": "r²SCAN, with Löwdin's projections of the states", "program": "our DFT code", "known_error": "In our tests on 61 crystals, our DFT code and VASP agreed within 0.05 eV on a centre and 1 point on a share nine times in ten, but another choice of orbitals often changes a share by 10 to 60% of itself, and typically moves a centre by 0.1 eV, or by 0.3 for an early metal's d and 0.7 for a metal's p."}, "notes": ["Our DFT code projects the states on free atoms' orbitals, made orthogonal by Löwdin's method, and our own script averages over energy, so counts and shares are approximate.", "A shell's centre is the mean energy of the middle 80% of its filled states, over all its element's atoms, and its marks are the means around their 10% and 90% points. Its count includes its share of the bonds, so a formally empty shell has one too.", "Energies are from the Fermi level, and states are counted down to −12 eV, or −17 for La 5d, Sn 5s and Sn 5p. A shell may have gaps between its marks, so its centre is a mean and needn't be a level. Weight in a distant band can pull a mark far out, and the centre too.", "Densities of states are of both spins, and are converged to about 5%, except beside narrow peaks and in dips. Those at the Fermi level are averaged over about 0.1 eV, so beside a steep edge they take in its tail.", "The rest of the states lies in shells that aren't named, such as most elements' outer s, or in no orbital, as between the atoms. Most metals' empty p shells aren't projected on, so their neighbours' counts and shares take in part of that weight.", "The d shell of La is wide enough to take in part of the neighbours' states, so its weight in the filled states and at the Fermi level can be too high.", "The f shell of La is empty in the free atom, so its count is mixed in from other states, and its weight in the filled states and at the Fermi level depends much on the projection.", "These states are calculated without spin–orbit coupling, which would split Sn 5p."], "values": {"filled_shells": {"La 5d": {"electrons_per_atom": 2.1, "centre_eV": -2.14, "lower_mark_eV": -6.6, "upper_mark_eV": -0.3}, "La 4f": {"electrons_per_atom": 0.2, "centre_eV": -1.62, "lower_mark_eV": -4.6, "upper_mark_eV": -0.2}, "Pd 4d": {"electrons_per_atom": 9.3, "centre_eV": -3.43, "lower_mark_eV": -4.7, "upper_mark_eV": -2.0}, "Cu 3d": {"electrons_per_atom": 9.7, "centre_eV": -3.01, "lower_mark_eV": -3.7, "upper_mark_eV": -2.3}, "Sn 5s": {"electrons_per_atom": 1.4, "centre_eV": -7.65, "lower_mark_eV": -9.4, "upper_mark_eV": -2.5}, "Sn 5p": {"electrons_per_atom": 2.8, "centre_eV": -2.82, "lower_mark_eV": -5.6, "upper_mark_eV": -0.5}}, "states_at_the_fermi_level_per_eV_per_atom": 0.44, "mean_states_per_eV_per_atom_in_ranges_from_the_fermi_level": {"−1.5 to 0 eV": 0.6, "−0.3 to 0 eV": 0.49, "0 to 0.3 eV": 0.41, "0 to 1.5 eV": 0.38}, "shares_at_the_fermi_level_percent": {"Sn 5p": 35, "La 5d": 31, "Pd 4d": 15, "Sn 5s": 5, "La 4f": 5, "Cu 3d": 2, "the rest": 7}, "states_at_the_fermi_level_per_eV_per_atom_of_its_element": {"La 5d": 0.7, "La 4f": 0.1, "Pd 4d": 0.21, "Cu 3d": 0.11, "Sn 5s": 0.055, "Sn 5p": 0.39}}, "structure": {"cell": {"a": 4.553, "c": 10.838}, "sites": [["La", "2g", 0, 0.5, 0.2397], ["Pd", "1a", 0, 0, 0], ["Pd", "2g", 0, 0.5, 0.6319], ["Cu", "1b", 0.5, 0.5, 0], ["Sn", "1c", 0.5, 0.5, 0.5], ["Sn", "1d", 0, 0, 0.5], ["Sn", "2g", 0, 0.5, 0.8745]], "relaxed_in": "r²SCAN", "starting_structure": "a calculated one from the Alexandria database"}, "ground_state": {"method": "r²SCAN", "program": "our DFT code", "energy_above_hull_meV_per_atom": 4, "magnetic_order": "none"}, "notes_on_the_results": {"notes": ["Within 1.5 eV of the Fermi level the density of states, per eV and atom and averaged over about 0.1 eV, is highest (0.70) at −1.30 eV. Within 1.5 eV of the Fermi level it is lowest (0.27) at +1.25 eV."]}, "run_times": {"this_property": ["Our DFT code, r²SCAN single point with density of states (10 atoms, 256 k-points, 1,350-point k-mesh for the density of states): 42 s on 16 vCPUs (AMD EPYC)."]}}